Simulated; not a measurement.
{"formula": "SrCu10In", "space_group": "Pmmm", "property": "electric field gradients and quadrupole couplings", "method": {"name": "r²SCAN", "program": "dft", "known_error": "In our tests on 74 crystals, 83 quadrupole couplings of various elements lay typically 10% from the measured ones, and within 25% four times in five, though small ones can be far off."}, "notes": ["The gradients are for atoms at rest. Vzz is the tensor's principal value of largest size. A coupling is the size of eQVzz/h, for the isotope's tabulated quadrupole moment Q (Stone, IAEA, INDC(NDS)-0833, 2021). A site's number counts its element's sites in the structure's order.", "Spin–orbit coupling is left out, which can move the gradients at and beside In. In our tests it moved some heavy elements' by next to nothing, and Bi's in Bi₂Se₃ by over half."], "caution": "Some of these results are doubtful; see the notes after them.", "values": {"sites": {"Sr": {"Vzz_1e21_V_per_m2": 5.33, "asymmetry": 0.17, "isotope": "87Sr", "quadrupole_coupling_size_MHz": 39.3, "highest_NQR_line_MHz": 6.53}, "Cu1": {"Vzz_1e21_V_per_m2": 4.1, "asymmetry": 0.97, "isotope": "63Cu", "quadrupole_coupling_size_MHz": 21.8, "highest_NQR_line_MHz": 12.5}, "Cu2": {"Vzz_1e21_V_per_m2": -6.54, "asymmetry": 0.89, "Vzz_axis": "along c", "isotope": "63Cu", "quadrupole_coupling_size_MHz": 34.8, "highest_NQR_line_MHz": 19.6}, "Cu3": {"Vzz_1e21_V_per_m2": -4.68, "asymmetry": 0.26, "Vzz_axis": "along a", "isotope": "63Cu", "quadrupole_coupling_size_MHz": 24.9, "highest_NQR_line_MHz": 12.6}, "Cu4": {"Vzz_1e21_V_per_m2": -5.06, "asymmetry": 0.06, "Vzz_axis": "along a", "isotope": "63Cu", "quadrupole_coupling_size_MHz": 26.9, "highest_NQR_line_MHz": 13.5}, "Cu5": {"Vzz_1e21_V_per_m2": -5.1, "asymmetry": 0.93, "Vzz_axis": "at 56° to its shortest bond (to Cu)", "isotope": "63Cu", "quadrupole_coupling_size_MHz": 27.1, "highest_NQR_line_MHz": 15.4}, "In": {"Vzz_1e21_V_per_m2": 13.9, "asymmetry": 0.17, "isotope": "115In", "quadrupole_coupling_size_MHz": 260, "highest_NQR_line_MHz": 43.2}}}, "structure": {"cell": {"a": 4.072, "b": 4.97, "c": 8.72}, "sites": [["Sr", "1a", 0, 0, 0], ["Cu", "1d", 0.5, 0, 0.5], ["Cu", "1f", 0.5, 0.5, 0], ["Cu", "2q", 0, 0, 0.3477], ["Cu", "2r", 0, 0.5, 0.191], ["Cu", "4v", 0.5, 0.2515, 0.2569], ["In", "1g", 0, 0.5, 0.5]], "relaxed_in": "r²SCAN", "starting_structure": "a calculated one from the Alexandria database"}, "ground_state": {"method": "r²SCAN", "program": "dft", "energy_above_hull_meV_per_atom": 95, "magnetic_order": "none"}, "notes_on_the_results": {"notes": ["At Cu1, a coarser mesh of k-points changes the gradient by 6%.", "By Löwdin's projections, Cu2's d orbitals hold 9.78 electrons, and dxy + dx²−y² − (dxz + dyz)/2 − dz² is +0.02, with z along the axis of Vzz; Cu4's d orbitals hold 9.78 electrons, and dxy + dx²−y² − (dxz + dyz)/2 − dz² is 0.00, with z along the axis of Vzz; Cu5's d orbitals hold 9.78 electrons, and dxy + dx²−y² − (dxz + dyz)/2 − dz² is +0.02, with z along the axis of Vzz. These counts move charge from anions to cations, so they compare only between sites with like neighbours, and to about 0.03 electron. A positive imbalance makes Vzz more positive, but uneven p orbitals, which aren't counted, often outweigh it.", "At Sr and In, a coarser mesh of k-points may change the gradient by up to a quarter, or by 0.04 × 10²¹ V/m² where it is small.", "Where the asymmetry is near 1, Vzz's sign and axis say little."]}, "run_times": {"this_property": ["r²SCAN single point with electric field gradients (12 atoms, 990 k-points): 45 s on 16 vCPUs (Intel Xeon).", "r²SCAN single point with electric field gradients (12 atoms, 504 k-points): 2.0 min on 4 vCPUs (Intel Xeon).", "r²SCAN single point (12 atoms, 504 k-points): 3.0 min on 4 vCPUs (Intel Xeon).", "Together these used 32 vCPU-minutes."]}}